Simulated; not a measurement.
{"formula": "SrBeNpN3", "space_group": "P2_1/m", "property": "band gap", "method": {"name": "HSE06, without phonons or spin–orbit coupling", "program": "dft", "known_error": "We have no test on such magnets, and in our tests on four magnetic dioxides of actinides HSE06 missed the measured gap by 0.3 eV on average."}, "notes": ["Spin–orbit coupling, which is left out, splits the 5f bands of neptunium, and may change this gap markedly.", "HSE06's band edges were sought on its k-mesh, at points where the ground state's bands lie at or near their edges, and where its own levels pointed to a narrower gap. So a place that symmetry doesn't fix is usually taken from those bands, and is only rough.", "Coordinates of k are in the reciprocal axes of the conventional cell.", "The remaining notes are on the crystal's structure and ground state.", "A partly filled 5f shell has several states in r²SCAN, and a calculation can end in one that is up to 0.1 eV per atom above the lowest, with another gap and another ranking of the magnetic orders.", "The ground state's moments on neptunium are the spins alone, without the orbital moments that spin–orbit coupling brings. The real moments on neptunium, and their order, may be quite different, or they may vanish.", "r²SCAN puts the filled 5f levels of neptunium too high and the empty ones too low, so the real gap may be much wider than r²SCAN's.", "r²SCAN can choose the wrong magnetic order, or give one to a crystal that really has none."], "caution": "Some of these results are doubtful; see the notes after them.", "values": {"band_gap_eV": 2.43, "gap_type": "indirect", "valence_top_at": "near k = (0.33, 0.38, 0.25)", "conduction_bottom_at": "Γ", "least_direct_gap_eV": 2.66, "least_direct_gap_at": "Γ", "band_gap_with_spin_orbit_eV": null}, "structure": {"cell": {"a": 7.098, "b": 3.444, "c": 7.343, "beta": 104.66}, "sites": [["Sr", "2e", 0.2278, 0.25, 0.1873], ["Be", "2e", 0.6016, 0.25, 0.0649], ["Np", "2e", 0.1696, 0.25, 0.6753], ["N", "2e", 0.469, 0.25, 0.8407], ["N", "2e", 0.8434, 0.25, 0.1242], ["N", "2e", 0.8682, 0.25, 0.5592]], "relaxed_in": "r²SCAN", "starting_structure": "a calculated one from the Alexandria database"}, "ground_state": {"method": "r²SCAN", "program": "dft", "energy_above_hull_meV_per_atom": null, "band_gap_eV": 0.93, "band_gap_with_spin_orbit_eV": 0.66, "magnetic_order": "antiferromagnetic", "kind_of_order_is_decided_in_this_method": false}, "notes_on_the_results": {"notes": ["HSE06's state is the lower of two that were found with the d or f orbitals filled differently, by 13 meV per atom.", "HSE06 with spin–orbit coupling isn't set up here for magnets. The change that the coupling makes in r²SCAN would leave a gap of 2.15 eV, but what it does to this partly filled shell there needn't hold in HSE06.", "The remaining notes are on the crystal's structure and ground state.", "Against the structure on which the magnetic orders were first compared, the lowest one's relaxation strains the crystal by up to 1.4% and shifts atoms by up to 0.10 Å.", "A run with spin–orbit coupling can settle in several states, so it was started both afresh and from the saved density of a run without the coupling. The start from the density gives the values with the coupling, since it ended 50 meV per Np atom below the fresh start, which had a gap of 0.28 eV. These starts can't rule out a still lower state. Each run that read the density was on the DFT code, and its time includes a repeat of the run that saved it.", "The magnetic order is undecided, since the states that were compared may fill their orbitals differently."]}, "run_times": {"this_property": ["HSE06 single point with band energies, 2 runs (12 atoms, 48 k-points, bands at 5 k-points, spin-polarised): 4.1 to 6.1 min each on 16 vCPUs (Intel Xeon).", "PBEsol+U single point, 2 runs (12 atoms, 18 k-points, spin-polarised): 25 to 74 s each on 4 vCPUs (Intel Xeon).", "PBEsol+U search for the lowest filling of the orbitals (12 atoms, 18 k-points, spin-polarised, light settings): 2.2 min on 4 vCPUs (Intel Xeon).", "Together these used 3.0 vCPU-hours."]}}